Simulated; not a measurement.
{"formula": "C20H22Cl2N2O6PdS2", "space_group": "P-1", "property": "relaxed structure and formation energy", "method": {"name": "r²SCAN+rVV10", "program": "dft", "known_error": "On molecular and organic crystals with hydrogen in our tests, none with a Hubbard U, it put 14 formation energies 0.1 eV per atom below their measured enthalpies, and made volumes 5% too small, on average. Its competing phases and elements may have used any of our builds. Put on one zero, their energies agreed within 0.13 meV per atom in nine of ten, but about one magnetic run in fifty ended in another state."}, "notes": ["The hull is built from a list of measured and predicted phases of these elements, in the same method. Most of those were relaxed by a learned potential and then loosely by DFT, which in a few left the potential's cell as it was.", "In our tests the cohesive energies of 22 transition metals missed by 0.4 eV per atom on average, and a compound carries its elements' errors in proportion.", "The formation energy leaves out zero-point energy, which matters with so much hydrogen.", "The cohesive energy is relative to free atoms, and not to free molecules.", "An organic compound can lie far above the hull and still keep, since its bonds change only over high barriers.", "The groups are judged by their atoms' distances, and leave out bonds to metals.", "A label such as H1 counts that element's sites, in the structure's order.", "Our list of phases has no other structure of this formula, so none was compared."], "caution": "Some of these results are doubtful; see the notes after them.", "values": {"formation_energy_eV_per_atom": -0.16, "energy_above_hull_meV_per_atom": 374, "cohesive_energy_eV_per_atom": 4.62, "band_gap_eV": 1.39, "gap_is_direct": true, "least_direct_gap_eV": 1.39, "density_g_per_cm3": 1.83, "volume_Å3_per_atom": 10.38, "magnetic_order": "none", "covalent_groups_of_non_metals_per_formula_unit": {"C10H11NO3S": 2}, "dimensions_of_bonding": 0, "is_polar": false, "nearest_neighbours_Å": {"H–C": 1.08, "C–O": 1.23, "N–O": 1.23, "C–C": 1.38, "C–S": 1.78, "Pd–C": 2.13, "Pd–Cl": 2.32}, "neighbours": {"N": "2 O at 1.23 Å (123° apart) and 1 C at 1.46 Å", "H1, H2, H3, H4, H5, H6, H7, H8, H9, H10 and H11": "1 C at 1.08 to 1.09 Å", "Pd": "2 C at 2.13 Å and 2 Cl at 2.32 Å [PdC₂Cl₂ square]", "C1": "1 H at 1.09 Å, 1 C at 1.46 Å, 1 S at 1.78 Å (C–C–S 107°) and 1 Pd at 2.13 Å", "C2 and C4": "3 H at 1.09 Å and 1 S at 1.79 to 1.80 Å", "C3": "1 O at 1.23 Å and 2 C at 1.46 and 1.50 Å", "C5, C6, C9 and C10": "1 H at 1.08 to 1.09 Å and 2 C at 1.38 to 1.40 Å (C–C–C 118 to 121°)", "C7": "3 C (2 at 1.40 and 1 at 1.50 Å)", "C8": "2 C at 1.39 Å and 1 N at 1.46 Å", "O1 and O2": "1 N at 1.23 Å", "O3": "1 C at 1.23 Å", "S": "3 C (1 at 1.78, 1 at 1.79 and 1 at 1.80 Å)", "Cl": "1 Pd at 2.32 Å"}, "lowest_mixture_of_other_formulas": [{"formula": "C", "share_of_atoms": 0.354}, {"formula": "H2O", "space_group": "R-3", "share_of_atoms": 0.327, "formation_energy_eV_per_atom": -1.067, "structure_is_from": "the Materials Project"}, {"formula": "NH4Cl", "space_group": "P-43m", "share_of_atoms": 0.218, "formation_energy_eV_per_atom": -0.706, "structure_is_from": "the Materials Project"}, {"formula": "PdS2", "space_group": "Pbca", "share_of_atoms": 0.054, "formation_energy_eV_per_atom": -0.343, "structure_is_from": "the Materials Project"}, {"formula": "CH4", "space_group": "I-43m", "share_of_atoms": 0.045, "formation_energy_eV_per_atom": -0.258, "structure_is_from": "the Materials Project"}], "energy_above_that_mixture_meV_per_atom": 374}, "structure": {"cell": {"a": 7.11, "b": 7.35, "c": 11.273, "alpha": 96.18, "beta": 102.74, "gamma": 90.2}, "sites": [["N", "2i", 0.2575, 0.2835, 0.5258], ["H", "2i", 0.0258, 0.8857, 0.777], ["H", "2i", 0.0836, 0.5404, 0.3209], ["H", "2i", 0.1386, 0.3593, 0.7465], ["H", "2i", 0.1383, 0.5709, 0.6773], ["H", "2i", 0.1811, 0.8477, 0.2101], ["H", "2i", 0.1815, 0.9326, 0.533], ["H", "2i", 0.3342, 0.7354, 0.0208], ["H", "2i", 0.3515, 0.774, 0.8701], ["H", "2i", 0.3922, 0.5507, 0.9192], ["H", "2i", 0.4013, 0.631, 0.3247], ["H", "2i", 0.4035, 0.7153, 0.6468], ["Pd", "1a", 0, 0, 0], ["C", "2i", 0.048, 0.1824, 0.1641], ["C", "2i", 0.0655, 0.4867, 0.728], ["C", "2i", 0.254, 0.2222, 0.2125], ["C", "2i", 0.3111, 0.6753, 0.926], ["C", "2i", 0.3203, 0.8959, 0.2665], ["C", "2i", 0.3199, 0.9784, 0.59], ["C", "2i", 0.3776, 0.08, 0.2743], ["C", "2i", 0.3818, 0.1595, 0.5985], ["C", "2i", 0.4411, 0.7744, 0.3301], ["C", "2i", 0.4423, 0.8592, 0.6541], ["O", "2i", 0.0961, 0.2262, 0.4697], ["O", "2i", 0.3198, 0.4382, 0.5227], ["O", "2i", 0.3285, 0.3715, 0.2059], ["S", "2i", 0.0615, 0.6083, 0.8745], ["Cl", "2i", 0.2245, 0.158, 0.9251]], "relaxed_in": "r²SCAN+rVV10", "before_relaxation": {"source": "a measured one from the Crystallography Open Database", "space_group": "P-1", "cell": {"a": 7.193, "b": 7.543, "c": 11.41, "alpha": 94.72, "beta": 103.38, "gamma": 91.98}, "sites": [["N", "2i", 0.2616, 0.2817, 0.5343], ["H", "2i", 0.0128, 0.8791, 0.7787], ["H", "2i", 0.0658, 0.5202, 0.3155], ["H", "2i", 0.1265, 0.3911, 0.7475], ["H", "2i", 0.1379, 0.5777, 0.6914], ["H", "2i", 0.1946, 0.8594, 0.2161], ["H", "2i", 0.2012, 0.9398, 0.5419], ["H", "2i", 0.3267, 0.7371, 0.0186], ["H", "2i", 0.3409, 0.7782, 0.8855], ["H", "2i", 0.3821, 0.5841, 0.9291], ["H", "2i", 0.3988, 0.6572, 0.3186], ["H", "2i", 0.4055, 0.7382, 0.6473], ["Pd", "1a", 0, 0, 0], ["C", "2i", 0.0472, 0.1744, 0.1606], ["C", "2i", 0.0649, 0.5039, 0.7338], ["C", "2i", 0.2529, 0.2192, 0.2133], ["C", "2i", 0.3047, 0.6876, 0.9341], ["C", "2i", 0.3168, 0.9002, 0.2647], ["C", "2i", 0.3233, 0.9792, 0.5912], ["C", "2i", 0.3742, 0.0796, 0.2746], ["C", "2i", 0.3871, 0.1562, 0.6041], ["C", "2i", 0.4369, 0.7802, 0.3254], ["C", "2i", 0.4452, 0.8607, 0.6535], ["O", "2i", 0.1011, 0.2262, 0.4799], ["O", "2i", 0.3229, 0.4324, 0.5334], ["O", "2i", 0.3285, 0.3674, 0.21], ["S", "2i", 0.0579, 0.6208, 0.878], ["Cl", "2i", 0.2188, 0.1689, 0.9249]]}}, "measured": ["Measured at 130 K: a = 7.193 Å, b = 7.543 Å, c = 11.410 Å, α = 94.72°, β = 103.38° and γ = 91.98° (Sabounchei et al., RSC Adv., 2016; COD 7224595). The relaxed volume is 4.7% smaller. In the measured cell, the relaxed fractional coordinates put every atom but H within 0.15 Å of its measured place, and every H within 0.29 Å. A measured place of H is often rough, above all where it was found with X-rays, which hardly see H and put it too near the atom that it is bonded to."], "notes_on_the_results": {"notes": ["DFT reaches this structure both by itself and after a learned potential has taken the relaxation's first steps. No distortion of lower symmetry was looked for, except any that an order of spins or orbitals brings, so the crystal may be unstable against one.", "The strongest bonds, judged by their lengths, form separate PdC₂₀O₆N₂H₂₂S₂Cl₂ groups, and the shortest contact between those is H–O at 2.20 Å. Between atoms other than H it is O–O at 2.88 Å.", "The formation energy is relative to N₂ molecules, H₂ molecules, fcc Pd (ferromagnetic in r²SCAN+rVV10, unlike the real metal; the moments lower that metal by about 10 meV per Pd atom), graphite, O₂ molecules, orthorhombic S₈ and Cl₂ molecules.", "No moments survive from a start with parallel spins.", "Holding a net 2 μB per Pd in place of 0 costs 2.0 eV with no atom moved, so that wasn't relaxed.", "The band gap is direct, at a point near k = (0.42, 0.33, −0.25). The valence bands are as high at the zone-boundary point k = (0.5, 0, −0.5), to within 0.01 eV. Here k is in the reciprocal axes of the conventional cell.", "In our tests on crystals of molecules, so narrow a gap in r²SCAN+rVV10 was typically 25 to 40% narrower than HSE06's."]}, "run_times": {"relaxation_and_ground_state": ["The learned potential PET-MAD, first guess at the structure, which DFT may not use (55 atoms): 50 s on 4 vCPUs (AMD EPYC).", "r²SCAN+rVV10 single point, 3 runs (55 atoms, spin-polarised): from 10 s (18 k-points) to 44 s (72 k-points) on 16 vCPUs (AMD EPYC), summing to 68 s.", "r²SCAN+rVV10 relaxation, 4 runs (55 atoms): from 10 s (18 k-points, 2 steps) to 41 s (18 k-points, 16 steps) on 16 vCPUs, summing to 1.7 min.", "r²SCAN+rVV10 single point with band energies, 2 runs (55 atoms, 18 k-points): 10 s (bands at 45 k-points) and 25 s (bands at 82 k-points) on 16 vCPUs (AMD EPYC).", "Together these used 58 vCPU-minutes."]}}